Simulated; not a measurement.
{"formula": "Co3Ga7", "space_group": "Im-3m", "property": "magnetic moments under pressure", "method": {"name": "r²SCAN, from cells of slightly less and more volume with the shape and atoms relaxed, at 0 K", "program": "dft", "known_error": "In our tests of r²SCAN on three strongly magnetic metals, the net moment's fall with pressure was within 12% of the measured one in two of them, but three times too small in YFe₂, and in 29 crystals whose d ln m/d ln V was 1 or more, another meta-GGA found no magnetic order in half, and typically differed by a factor of two in the rest."}, "notes": ["The remaining notes are on the crystal's structure and ground state.", "r²SCAN puts the magnetic metals Cr, Fe and Co too low in energy beside many of their compounds, so one that has been made can seem unstable, most of all where that element is among its competing phases.", "r²SCAN can give a metal moments that are too large, or that the real one lacks, and can choose the wrong order."], "caution": "Some of these results are doubtful; see the notes after them.", "structure": {"cell": {"a": 8.374}, "sites": [["Co", "12e", 0.3558, 0, 0], ["Ga", "12d", 0.25, 0, 0.5], ["Ga", "16f", 0.1582, 0.1582, 0.1582]], "relaxed_in": "r²SCAN", "starting_structure": "a calculated one from the Alexandria database"}, "values": {"log_moment_slope_with_log_volume": null, "hydrostatic_bulk_modulus_GPa": null}, "ground_state": {"method": "r²SCAN", "program": "dft", "energy_above_hull_meV_per_atom": 105, "magnetic_order": "antiferromagnetic"}, "notes_on_the_results": {"notes": ["Under pressure the stress doesn't follow the strain smoothly, as happens near a transition, so the numbers that follow may be far off, and don't count as results. With 2% less and more volume (steps of 0.02 in ln V), and the shape and atoms relaxed, in the same magnetic order, the pressure changes by +2.14 and −1.08 GPa, which is a bulk modulus of 80.6 GPa. The integral of the spin density's size, which is 0.28 μB per atom, changes by −18.53% when squeezed and by +36.52% when stretched. Those make no single slope, as where the spin state changes. The squeezed side alone gives a d ln m/d ln V of 9.27 and the stretched side 18.26, and neither counts as a result.", "Its elastic constants didn't settle whether the structure is mechanically stable, and these results are for it with its symmetry kept.", "The remaining notes are on the crystal's structure and ground state.", "In its magnetic order, a distortion strains the crystal by up to 0.3% and shifts atoms by up to 0.04 Å, which is averaged out in the structure that is given."]}, "run_times": {"this_property": ["r²SCAN relaxation in a fixed cell, 7 runs (40 atoms, 150 k-points, spin-polarised): from 77 s (6 steps) to 5.1 min (9 steps) on 16 vCPUs, summing to 22 min."]}}